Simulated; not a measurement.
{"stack_from_the_bottom_up": "Ti-terminated C49 TiSi2(010) | about 3 O atoms per nm² | Si2-terminated C49 TiSi2(010)", "subject": "The electrical resistance and the adhesion of a join that holds foreign atoms, such as an etch, a precursor or the air leaves, as at the floor of a via in a chip's wiring.", "series": ["Conductors on both sides of about 3 O atoms per nm² (what changes is the conductor)", "O between two crystals of Ti-terminated C49 TiSi2(010) (what changes is its amount)"], "method": {"structure": "Plane-wave PAW r²SCAN in our DFT code, at 0 K, with a smooth cutoff centred on 540 eV and no spin–orbit coupling. The slab has 99 atoms and 63 Å², with vacuum beyond it and a dipole correction. Its crystals share one plane lattice, at which each bulk was relaxed along the normal. Each lead's outer planes keep that bulk's spacing, and the upper ones move as one block. The rest was relaxed with 12 k-points in the plane and 0.2 eV of Gaussian smearing, with spin. The candidate forms were ranked without spin, and only the lowest few were tried with it.", "search": "The learned potentials PET-MAD-XS and PET-MAD proposed forms, in 1,530 relaxations and short anneals. Those varied each crystal's translation and twin, the foreign atoms' places, those of a compound's unlike atoms, and the number of each lead's atoms at its face (by whole formula units), which come from or go to its bulk. 2 of 4 independent searches ended within 0.01 J/m² of PET-MAD's lowest. r²SCAN relaxed 12 forms, and the lowest that kept both leads' crystals whole is given, whose start PET-MAD had put 0.02 J/m² over its own. The faces, their orientation and the repeat were chosen, and the foreign atoms were kept at the join and from forming a gas's molecules, so their loss wasn't tried.", "resistance": "Landauer transmission at zero bias between two semi-infinite perfect crystals, from plane-wave PAW DFT in our DFT code, in r²SCAN, PBEsol and LAK (the meta-GGA of Lebeda, Aschebrock and Kümmel), all on one structure. The junction's potential comes from a slab of 279 atoms, with about 15 Å or more of each crystal, k-points that span 38 Å or more, a Gaussian smearing of 0.1 eV and no search for lower electronic states. Each crystal's potential comes from a bulk run of its own. The plane waves fade out smoothly around 540 eV in r²SCAN, 510 eV in PBEsol and 570 eV in LAK. The conductance per area, G, is averaged over the electrons' energies at 300 K, with the atoms at rest, and is summed over 74 inequivalent k-points in r²SCAN, on a fixed mesh of 12×12. With G₁ and G₂ the perfect crystals' ballistic conductances, the specific resistance is 1/G − (1/G₁ + 1/G₂)/2, a formula that takes the arriving electrons' directions to be randomised. 1 fΩ m² is 10⁻¹⁵ Ω m².", "adhesion": "The work of separation is the least that was found for a cut at the join, with the foreign atoms free to take any place on either face, so a fast crack may need more. The leads' atoms only relax after each such move, though that can rebuild a face. None comes from or goes to the bulk on parting, so the faces keep any vacancies of the join. The potentials relaxed 812 partings, and r²SCAN their best 6. Those came from two independent searches, whose works differed by 0.02 J/m² (1.0%). They tried other places for the foreign atoms only in cuts that ran among them or within about a plane of the nearest, though then from any depth, and only relaxed the other cuts. Each half keeps the stack's plane lattice, and was shaken and relaxed by r²SCAN, with no other search for reconstructions. The energies are single points with 28 k-points and 0.15 eV of smearing, extrapolated to none, each with a search for lower electronic states, which tries other magnetic orders in r²SCAN only. PBEsol and RPBE use r²SCAN's structures, scaled evenly to their own mean volume of the two leads."}, "checks_and_errors": {"resistance": "This method missed its lab check. On sharp joins of 27 pairs of elemental metals, the main method differed from the resistances measured in cold, mostly sputtered multilayers by a factor of 1.8 on average, with 16 too high, and several off by over threefold. A magnet counted by a quarter of the sum of its two spins' resistances. Without the 4 pairs that mix most in those samples the mean factor was 1.6. Where two pairs' measurements differ by over 75%, it ordered them rightly 83% of the time. Through a layer of h-BN it was many orders of magnitude under the one measurement, whose transferred sheet may not have been in clean contact. We found no usable measurement for a conducting liner, a residue or a compound's join. As a second code, SIESTA with TBtrans repeated 88 of our smaller junctions in PBEsol, on the same structures and by the same formula. Of those, 53 had a liner or residue, and 81 were drawn at random. It gave no result on 2 more. It hadn't finished 2 more. Our DFT code's whole resistance differed from SIESTA's by a median 1.9%, and by at most 17%.", "adhesion": "Works of adhesion missed our lab check, on 12 similar pairs, nearly all with Cu. Clean cells at 0 K differed from the measurements, most of which were made hot, by 99% of their size on average (10 too high).", "our_tests_of_these_stacks": "In 12 stacks, longer leads with refined k-points moved the resistance by under 4%, but by 9% through graphene. In eight, denser k-points moved the work by under 1%. The structure is far less sure. Nearly tied forms have differed twofold in resistance. In ten such joins a repeat of 1.6 to 2 times the area, with nearly the same amount, changed the resistance by a median 11% and by up to 33%. It changed the work by a median 11% and by up to 43%, except that the weakest join's doubled. Those changes include any misses of the searches. In 12 drawn at random, a search of twice the effort from another seed ended over 0.01 J/m² lower twice and higher twice, by up to 0.09 J/m² (about 4% of a typical work). ", "limits": "A join with foreign atoms is in the lowest form that was found with the conductors' faces free to rearrange, and not as a process would leave it. Leads of one conductor are aligned or twinned, so their clean join has no ordinary grain boundary and little or no resistance, whereas two conductors' has its own. The repeat is too small for wide islands. Semilocal functionals can make an oxide or a halide conduct too well."}, "layers_in_r²SCAN": {"lower TiSi2": {"crystal": "C49", "axes_of_its_indices_A": [3.5, 13.5, 3.6], "surface_cells": 5, "principal_strains_in_the_plane_percent": [0.0, 0.0], "strain_along_the_normal_percent": 0.0}, "O": {"atoms": {"O": 2}, "atoms_per_nm2": 3.2, "range_of_their_heights_A": 0.95}, "upper TiSi2": {"crystal": "C49", "axes_of_its_indices_A": [3.5, 13.5, 3.6], "surface_cells": 5, "principal_strains_in_the_plane_percent": [0.0, 0.0], "strain_along_the_normal_percent": 0.0, "least_angle_between_its_closest_rows_and_those_of_the_crystal_below_deg": 0}, "the_conductor's_atoms_at_the_join_beyond_two_perfect_faces": -3}, "resistance": {"by_method": {"r²SCAN": {"specific_resistance_fOhm_m2": 11.6, "conductance_per_fOhm_m2": 0.06133, "perfect_crystal's_ballistic_conductance_per_fOhm_m2": 0.215, "percent_of_channels_reflected": 71.4, "change_in_the_resistance_on_every_other_k_point_percent": 1.6}, "PBEsol": {"specific_resistance_fOhm_m2": 10.6, "conductance_per_fOhm_m2": 0.06631, "perfect_crystal's_ballistic_conductance_per_fOhm_m2": 0.223, "percent_of_channels_reflected": 70.2, "change_in_the_resistance_on_every_other_k_point_percent": -0.6}, "LAK": {"specific_resistance_fOhm_m2": 11.7, "conductance_per_fOhm_m2": 0.0609, "perfect_crystal's_ballistic_conductance_per_fOhm_m2": 0.212, "percent_of_channels_reflected": 71.3, "change_in_the_resistance_on_every_other_k_point_percent": -1.4}}, "range_across_methods_as_percent_of_their_mean": 9.9, "what_it_adds_to_a_via_of_10_by_10_nm_in_r²SCAN_ohm": 116}, "adhesion": {"the weakest cut": {"work_of_separation_J_m2": {"r²SCAN": 2.38, "PBEsol": 2.67, "RPBE": 1.85}, "O_atoms_on_each_half": {"lower": 0, "upper": 2}, "outer_layers_of_each_relaxed_half_ending_at_its_face": {"lower": "10 Si / 5 Si + 5 Ti (over 0.8 Å) / 1 Si", "upper": "10 Si / 4 Ti + 2 O + 2 Si (over 1.0 Å)"}, "work_functions_of_the_parted_faces_in_r²SCAN_eV": {"lower half": 4.69, "upper half": 4.74}}}, "other_low_forms": [{"r²SCAN_energy_over_the_given_form_J_m2": 0.014, "r²SCAN_specific_resistance_fOhm_m2": 10.5, "doubts": ["Some of these results are doubtful; see the notes after them."], "notes_on_the_results": {"doubts": ["In r²SCAN: a crystal's potential in the slab strays from its bulk's by over 0.15 eV somewhere, so the slab may be too short."]}}, {"r²SCAN_energy_over_the_given_form_J_m2": 0.054, "r²SCAN_specific_resistance_fOhm_m2": 12.2, "doubts": ["Some of these results are doubtful; see the notes after them."], "notes_on_the_results": {"doubts": ["In r²SCAN: a crystal's potential in the slab strays from its bulk's by over 0.15 eV somewhere, so the slab may be too short."]}}], "with_copper_for_comparison": {"Cu(111) | about 3 O atoms per nm² | Cu(111)": {"specific_resistance_fOhm_m2": {"r²SCAN": 0.345, "PBEsol": 0.337, "LAK": 0.352}, "work_of_separation_J_m2": {"r²SCAN": 2.54, "PBEsol": 2.65, "RPBE": 1.66}}}, "bonds_and_charges_in_r²SCAN": {"O": {"its_atoms": {"O": {"atoms": 2, "mean_bader_charge_e": -1.44, "mean_hirshfeld_moment_muB": 0.0}}, "their_neighbours": {"O-O": {"shortest_A": 2.88}, "O-Si": {"shortest_A": 1.72, "within_2.12_A": {"for_each_atom": 1.0, "mean_A": 1.75}}, "O-Ti": {"shortest_A": 1.87, "within_2.53_A": {"for_each_atom": 2.0, "mean_A": 1.97}}}, "the_leads'_atoms_within_its_range_of_heights": {"Ti": {"atoms": 4, "mean_bader_charge_e": 1.41, "mean_hirshfeld_moment_muB": -0.01}, "Si": {"atoms": 3, "mean_bader_charge_e": -0.48, "mean_hirshfeld_moment_muB": 0.0}}, "the_leads'_atoms_that_it_touches_beyond_that_range": {"Ti": {"atoms": 1, "mean_bader_charge_e": 1.42, "mean_hirshfeld_moment_muB": 0.02}, "Si": {"atoms": 1, "mean_bader_charge_e": 0.55, "mean_hirshfeld_moment_muB": 0.0}}}, "the leads' deeper relaxed planes": {"lower TiSi2": {"Si": {"atoms": 15, "mean_bader_charge_e": -0.59, "mean_hirshfeld_moment_muB": 0.0}, "Ti": {"atoms": 4, "mean_bader_charge_e": 1.26, "mean_hirshfeld_moment_muB": 0.01}}, "upper TiSi2": {"Ti": {"atoms": 10, "mean_bader_charge_e": 1.25, "mean_hirshfeld_moment_muB": 0.0}, "Si": {"atoms": 10, "mean_bader_charge_e": -0.79, "mean_hirshfeld_moment_muB": 0.0}}}, "net_bader_charge_e_per_nm2": {"O": -4.6}}, "notes": ["From the bottom up, the repeat's layers of atoms around the O are 10 Si / 5 Si + 5 Ti (over 0.8 Å) / 4 Ti + 3 Si + 2 O (over 0.9 Å) / 10 Si / 5 Ti, with 2.3, 2.2, 2.2 and 2.0 Å between their mean heights. The plane there that the fewest bonds between the leads' atoms cross has 75% as many as in the lower crystal, counting a bond as fading from 2.66 to 2.97 Å.", "In r²SCAN, PBEsol and LAK: a crystal's potential in the slab strays from its bulk's by over 0.15 eV somewhere, so the slab may be too short.", "r²SCAN found moments of up to 1.2 μB in the stack and 1.2 μB in the lower half, counting the slab's far faces.", "PBEsol found moments of up to 0.2 μB in the stack and 0.3 μB in the lower half, counting the slab's far faces.", "RPBE found moments of up to 0.9 μB in the stack and 0.9 μB in the lower half, counting the slab's far faces."], "structure": {"about": "The relaxed slab. Its first 20 atoms and its next 20 are perfect crystal, which the lower and the upper lead continue.", "cell_A": [[7.9037, 0.0, 0.0], [0.0685, 7.9546, 0.0], [0.0, 0.0, 35.0]], "atoms_A": [["Ti", 0.838, 5.568, 9.289], ["Ti", 2.378, 0.795, 9.289], ["Ti", 3.986, 3.977, 9.289], ["Ti", 5.594, 7.159, 9.289], ["Ti", 7.134, 2.386, 9.289], ["Si", 3.216, 6.364, 8.683], ["Si", 4.756, 1.591, 8.683], ["Si", 6.364, 4.773, 8.683], ["Si", 0.0, 0.0, 8.683], ["Si", 1.608, 3.182, 8.683], ["Si", 2.412, 4.773, 7.106], ["Si", 3.952, 0.0, 7.106], ["Si", 5.56, 3.182, 7.106], ["Si", 7.168, 6.364, 7.106], ["Si", 0.804, 1.591, 7.106], ["Ti", 4.79, 5.568, 6.5], ["Ti", 6.33, 0.795, 6.5], ["Ti", 0.034, 3.977, 6.5], ["Ti", 1.642, 7.159, 6.5], ["Ti", 3.182, 2.386, 6.5], ["Si", 3.15, 2.423, 24.802], ["Si", 1.61, 7.196, 24.802], ["Si", 7.906, 4.014, 24.802], ["Si", 6.297, 0.832, 24.802], ["Si", 4.758, 5.605, 24.802], ["Si", 2.38, 4.809, 24.81], ["Si", 0.772, 1.628, 24.81], ["Si", 7.136, 6.4, 24.81], ["Si", 5.528, 3.218, 24.81], ["Si", 3.92, 0.037, 24.81], ["Ti", 1.576, 3.218, 26.79], ["Ti", 7.871, 0.037, 26.79], ["Ti", 6.332, 4.809, 26.79], ["Ti", 4.724, 1.628, 26.79], ["Ti", 3.184, 6.4, 26.79], ["Si", 3.954, 4.014, 27.397], ["Si", 2.346, 0.832, 27.397], ["Si", 0.806, 5.605, 27.397], ["Si", 7.102, 2.423, 27.397], ["Si", 5.562, 7.196, 27.397], ["Ti", 7.152, 6.551, 16.043], ["Ti", 0.905, 1.595, 16.012], ["Ti", 2.429, 4.76, 16.03], ["Ti", 4.038, 7.86, 16.048], ["Si", 1.66, 7.14, 15.388], ["Si", 4.949, 5.342, 15.576], ["Si", 6.164, 1.08, 15.44], ["Si", 0.732, 5.553, 13.976], ["Si", 2.494, 0.803, 13.986], ["Si", 4.069, 3.936, 13.945], ["Si", 5.568, 7.129, 13.986], ["Si", 7.104, 2.408, 13.571], ["Ti", 3.194, 6.327, 13.279], ["Ti", 4.762, 1.581, 13.256], ["Ti", 6.349, 4.792, 13.236], ["Ti", 0.003, 0.027, 13.313], ["Ti", 1.622, 3.188, 13.32], ["Si", 2.42, 4.764, 11.315], ["Si", 4.016, 7.94, 11.318], ["Si", 5.559, 3.188, 11.279], ["Si", 7.167, 6.376, 11.322], ["Si", 0.808, 1.593, 11.31], ["Si", 1.645, 7.156, 11.299], ["Si", 3.182, 2.388, 11.285], ["Si", 4.791, 5.569, 11.286], ["Si", 6.328, 0.798, 11.279], ["Si", 0.041, 3.982, 11.266], ["Si", 1.617, 3.207, 18.135], ["Si", -0.001, 0.032, 18.049], ["Si", 6.334, 4.873, 17.982], ["Si", 4.664, 1.608, 17.992], ["Si", 3.203, 6.378, 18.049], ["Si", 0.825, 5.582, 17.972], ["Si", 7.103, 2.455, 18.026], ["Si", 5.577, 7.207, 18.064], ["Si", 4.028, 3.964, 17.953], ["Si", 2.382, 0.821, 18.022], ["Ti", 7.889, 4.025, 20.019], ["Ti", 6.294, 0.86, 20.0], ["Ti", 4.765, 5.587, 20.029], ["Ti", 3.154, 2.405, 20.069], ["Ti", 1.616, 7.195, 20.039], ["Si", 2.381, 4.802, 20.606], ["Si", 0.772, 1.63, 20.628], ["Si", 7.133, 6.411, 20.607], ["Si", 5.52, 3.222, 20.637], ["Si", 3.928, 0.028, 20.61], ["Si", 1.574, 3.222, 22.204], ["Si", 7.87, 0.037, 22.202], ["Si", 6.333, 4.816, 22.199], ["Si", 4.725, 1.62, 22.205], ["Si", 3.184, 6.398, 22.196], ["Ti", 3.955, 4.013, 22.812], ["Ti", 2.346, 0.83, 22.816], ["Ti", 0.804, 5.606, 22.813], ["Ti", 7.1, 2.424, 22.813], ["Ti", 5.563, 7.196, 22.812], ["O", 1.628, 3.19, 15.363], ["O", 6.924, 2.42, 16.312]]}, "run_times": ["r²SCAN relaxation of a bulk crystal, in our DFT code (6 atoms): 40 s on 16 vCPUs (Intel Xeon 6975P-C).", "r²SCAN relaxation of the bulk crystals on their common plane lattice, in our DFT code (6 atoms): 78 s on 16 vCPUs (Intel Xeon).", "search for the stack's forms with the learned potentials PET-MAD-XS and PET-MAD, 4 runs (99 to 102 atoms): 1,516 to 4,053 s each on 16 vCPUs (AMD EPYC).", "r²SCAN relaxation of the stack, in our DFT code, 15 runs (99 to 102 atoms): 198 to 652 s each on 16 vCPUs (AMD EPYC, Intel Xeon).", "r²SCAN single point of a strained bulk crystal, in our DFT code (6 atoms): 225 s on 16 vCPUs (Intel Xeon).", "r²SCAN single point, in our DFT code, 6 runs (41 to 99 atoms): 486 to 3,262 s each on 16 vCPUs (AMD EPYC, Intel Xeon).", "r²SCAN single point, in our DFT code, 2 runs (99 atoms): 476 to 648 s each on 32 vCPUs (AMD EPYC, Intel Xeon).", "r²SCAN single point, in our DFT code (99 atoms): 63 s on one H100.", "search for the weakest cut with the learned potentials PET-MAD-XS and PET-MAD, 2 runs (99 atoms): 203 to 253 s each on 16 vCPUs (AMD EPYC).", "r²SCAN relaxation of one of the parted halves, in our DFT code, 13 runs (40 to 59 atoms): 43 to 156 s each on 16 vCPUs (AMD EPYC, Intel Xeon).", "PBEsol relaxation of a bulk crystal, in our DFT code (6 atoms): 30 s on 16 vCPUs (AMD EPYC).", "PBEsol single point, in our DFT code, 2 runs (41 to 58 atoms): 148 to 172 s each on 16 vCPUs (AMD EPYC).", "RPBE relaxation of a bulk crystal, in our DFT code (6 atoms): 50 s on 16 vCPUs (Intel Xeon).", "RPBE single point, in our DFT code, 2 runs (41 to 58 atoms): 104 to 410 s each on 16 vCPUs (AMD EPYC).", "PBEsol single point, in our DFT code (99 atoms): 310 s on 32 vCPUs (AMD EPYC).", "RPBE single point, in our DFT code (99 atoms): 239 s on 32 vCPUs (Intel Xeon).", "r²SCAN transmission in our DFT code, 4 runs (279 atoms): 119 to 1,201 s each on one H100.", "PBEsol transmission in our DFT code (279 atoms): 107 s on one H100.", "LAK transmission in our DFT code (279 atoms): 147 s on one H100."]}